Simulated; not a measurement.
{"formula": "Ho2CoIn8", "space_group": "P4/mmm", "property": "orbital make-up of the electronic states", "method": {"name": "r²SCAN, with Löwdin's projections of the states", "program": "our DFT code", "known_error": "In our tests on 61 crystals, our DFT code and VASP agreed within 0.05 eV on a centre and 1 point on a share nine times in ten, but another choice of orbitals often changes a share by 10 to 60% of itself, and typically moves a centre by 0.1 eV, or by 0.3 for an early metal's d and 0.7 for a metal's p."}, "notes": ["Our DFT code projects the states on free atoms' orbitals, made orthogonal by Löwdin's method, and our own script averages over energy, so counts and shares are approximate.", "The remaining notes are on the crystal's structure and ground state.", "Ho is calculated as trivalent, with its 4f electrons held in the core, so their moment and levels are left out. Its PAW file is pslibrary's, regenerated with an added f projector that was set by agreement with VASP."], "caution": "The crystal's structure or ground state is in some doubt; see the notes after the results.", "structure": {"cell": {"a": 4.549, "c": 12.038}, "sites": [["Ho", "2g", 0, 0, 0.307], ["Co", "1a", 0, 0, 0], ["In", "2e", 0, 0.5, 0.5], ["In", "2h", 0.5, 0.5, 0.3065], ["In", "4i", 0, 0.5, 0.1192]], "relaxed_in": "r²SCAN", "starting_structure": "a calculated one from the Materials Project"}, "values": {"filled_shells": null, "shares_at_the_fermi_level_percent": null}, "ground_state": {"method": "r²SCAN", "program": "our DFT code", "energy_above_hull_meV_per_atom": 0, "magnetic_order_without_4f_moments": "antiferromagnetic", "kind_of_order_is_decided_in_this_method": false}, "notes_on_the_results": {"notes": ["A run for this analysis departs from the ground state's: a moment differs by 0.24 μB. So one of the two isn't converged, or they are in different states. For that reason its figures, which follow, don't count as the crystal's values. Filled states per atom, of the shells that this analysis covers, with their centre, and in brackets their mean energies around the 10% and the 90% mark: Ho 5d, 2.4 electrons at −2.44 eV (−6.21 to −0.54); Co 3d, 8.0 electrons at −1.36 eV (−2.54 to −0.64); In 5s, 1.1 electrons at −5.81 eV (−8.87 to −2.27); In 5p, 2.0 electrons at −3.40 eV (−7.64 to −0.89). Energies are from the Fermi level, and states are counted down to −12 eV, or −17 for Ho 5d, In 5s and In 5p. A shell may have gaps between its marks, and a little weight in a distant band can pull either one far out. The d shell of Ho is wide enough to take in part of its neighbours' states, so its count can be too high.", "A run for this analysis departs from the ground state's: a moment differs by 0.24 μB. So one of the two isn't converged, or they are in different states. For that reason its figures, which follow, don't count as the crystal's values. States at the Fermi level, per eV and per atom of each element: Ho 5d 0.426, Co 3d 0.863, In 5s 0.072 and In 5p 0.201. So the states there are 21% Ho 5d, 21% Co 3d, 14% In 5s, 40% In 5p and 4% in other orbitals. The d shell of Ho is wide enough to take in part of its neighbours' states, so its share can be too high. All the states, of both spins, per eV and atom: 0.368 at the Fermi level. Below it they average 0.335 over 0.3 eV and 0.649 over 1.5 eV, and above it 0.413 and 0.428. Within 1.5 eV of the Fermi level, and averaged over about 0.1 eV, that density is highest (1.05) at −1.05 eV, and stays above half of that from −2.48 to −0.68 eV, which reaches beyond those 1.5 eV. It is lowest (0.32) at −0.15 eV.", "The remaining notes are on the crystal's structure and ground state.", "The magnetic order is undecided, since the lowest states are too close to rank with confidence. Only some starts reach its moments, and DFT often gives such a metal moments that the real one lacks, so this one's may not be real."]}, "run_times": {"this_property": ["Our DFT code, r²SCAN single point with density of states, 4 runs (22 atoms, 960-point k-mesh for the density of states, spin-polarised): from 3.6 min (128 k-points) to 7.5 min (588 k-points) on 16 vCPUs (AMD EPYC), summing to 22 min."]}}